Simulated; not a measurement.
{"formula": "Ba3VBS7", "space_group": "Pnma", "property": "electric field gradients and quadrupole couplings", "method": {"name": "r²SCAN+rVV10", "program": "dft", "known_error": "In our tests on 74 crystals, 83 quadrupole couplings of various elements lay typically 10% from the measured ones, and within 25% four times in five, though small ones can be far off."}, "notes": ["The gradients are for atoms at rest. Vzz is the tensor's principal value of largest size. A coupling is the size of eQVzz/h, for the isotope's tabulated quadrupole moment Q (Stone, IAEA, INDC(NDS)-0833, 2021). A site's number counts its element's sites in the structure's order.", "The remaining notes are on the crystal's structure and ground state.", "The gap in r²SCAN+rVV10 is typically 20 to 30% too narrow, by our tests."], "caution": "Some of these results are doubtful; see the notes after them.", "values": {"sites": {"Ba1": {"Vzz_1e21_V_per_m2": 1.69, "asymmetry": 0.85, "isotope": "137Ba", "quadrupole_coupling_size_MHz": 9.67, "highest_NQR_line_MHz": 5.39}, "Ba2": {"Vzz_1e21_V_per_m2": -9.87, "asymmetry": 0.03, "isotope": "137Ba", "quadrupole_coupling_size_MHz": 56.3, "highest_NQR_line_MHz": 28.2}, "Ba3": {"Vzz_1e21_V_per_m2": 3.56, "asymmetry": 0.89, "isotope": "137Ba", "quadrupole_coupling_size_MHz": 20.3, "highest_NQR_line_MHz": 11.4}, "V": {"Vzz_1e21_V_per_m2": -1.67, "asymmetry": 0.14, "isotope": "51V", "quadrupole_coupling_size_MHz": 2.11, "highest_NQR_line_MHz": 0.45}, "B": {"Vzz_1e21_V_per_m2": 2.49, "asymmetry": 0.15, "Vzz_axis": "at 88° to its shortest bond (to S)", "isotope": "11B", "quadrupole_coupling_size_MHz": 2.44, "highest_NQR_line_MHz": 1.23}, "S1": {"Vzz_1e21_V_per_m2": 0.37, "asymmetry": 0.42, "isotope": "33S", "quadrupole_coupling_size_MHz": 0.624, "highest_NQR_line_MHz": 0.321}, "S2": {"Vzz_1e21_V_per_m2": 8.13, "asymmetry": 0.84, "isotope": "33S", "quadrupole_coupling_size_MHz": 13.6, "highest_NQR_line_MHz": 7.58}, "S3": {"Vzz_1e21_V_per_m2": 1.36, "asymmetry": 0.59, "isotope": "33S", "quadrupole_coupling_size_MHz": 2.29, "highest_NQR_line_MHz": 1.21}, "S4": {"Vzz_1e21_V_per_m2": 1.05, "asymmetry": 0.15, "isotope": "33S", "quadrupole_coupling_size_MHz": 1.76, "highest_NQR_line_MHz": 0.885}, "S5": {"Vzz_1e21_V_per_m2": -7.92, "asymmetry": 0.79, "isotope": "33S", "quadrupole_coupling_size_MHz": 13.3, "highest_NQR_line_MHz": 7.3}}}, "structure": {"cell": {"a": 8.863, "b": 6.599, "c": 21.167}, "sites": [["Ba", "4c", 0.0075, 0.25, 0.1037], ["Ba", "4c", 0.412, 0.25, 0.7751], ["Ba", "4c", 0.4911, 0.25, 0.0774], ["V", "4c", 0.2373, 0.25, 0.9424], ["B", "4c", 0.2621, 0.25, 0.2258], ["S", "4c", 0.0953, 0.25, 0.8604], ["S", "4c", 0.2076, 0.25, 0.3091], ["S", "4c", 0.4744, 0.25, 0.9197], ["S", "8d", 0.2038, 0.5084, 1.0005], ["S", "8d", 0.2189, 0.5159, 0.6815]], "relaxed_in": "r²SCAN+rVV10", "starting_structure": "a guess, made by putting other elements into another crystal's structure, and relaxing or resizing it with learned potentials"}, "ground_state": {"method": "r²SCAN+rVV10", "program": "dft", "energy_above_hull_meV_per_atom": 0, "magnetic_order": "none"}, "notes_on_the_results": {"notes": ["By Löwdin's projections, B's p orbital along the axis of Vzz holds 0.62 electrons, and the two across it 0.84 each on average. These counts move charge from anions to cations, so they compare only between sites with like neighbours, and to about 0.03 electron. In our tests such counts followed large changes of a gradient, but not always those of about 10%.", "Where the asymmetry is near 1, Vzz's sign and axis say little."]}, "run_times": {"this_property": ["r²SCAN+rVV10 single point with electric field gradients (48 atoms, 40 k-points): 45 s on 16 vCPUs (AMD EPYC).", "r²SCAN+rVV10 single point (48 atoms, 40 k-points): 58 s on 16 vCPUs (AMD EPYC).", "Together these used 27 vCPU-minutes."]}}